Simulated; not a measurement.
{"formula": "CsHoZnTe3", "space_group": "Cmcm", "property": "a U for most anions' p and metals' d shells, and the gap", "method": {"name": "ACBN0, starting from the crystal as relaxed in r²SCAN+rVV10", "program": "Octopus 16.4; Quantum ESPRESSO 7.5", "run_in": "PBEsol+U by ACBN0", "as_run": ["Octopus calculated a U, less its J, for each shell below, from its own orbitals and occupations by ACBN0, self-consistently in PBEsol, without spin or spin–orbit coupling and with no atom moved."], "by_quantity": ["band gap: PBEsol with ACBN0's U's"], "in_general": "ACBN0 gives most anions' p shells and most metals' filled or filling d shells a U, from their Hartree–Fock energy, self-consistently in PBEsol without spin–orbit coupling. Its orbitals aren't orthogonalised, which can change gaps by 1 eV. A magnet starts from its ground state's order, and its orbitals' states aren't searched. On 67 crystals, four magnetic, our tests missed measured gaps by 0.5 eV on average, and by up to 2.4. Octopus calculates the U's and the bands, and Quantum ESPRESSO checks the gap with the same U's. Our own scripts read the gaps from them.", "caveats": ["Our PAW files hold the 4f electrons of Ho in the core, as those of a trivalent ion, so its 4f moments and levels are left out unless a method treats that shell by name."]}, "notes": ["Octopus calculated a U, less its J, for each shell below, from its own orbitals and occupations by ACBN0, self-consistently in PBEsol, without spin or spin–orbit coupling and with no atom moved.", "The band edges were sought on the k-mesh, and at the ground state's own edges and nearest valleys.", "The 4f electrons of Ho are held in the core, so their levels are left out of the gap.", "The pseudopotential of Ho was made with PBE."], "values": {"band_gap_by_ACBN0_in_eV": 1.98, "mean_U_of_the_most_electronegative_anion's_p_shell_by_ACBN0_in_eV": 3.4}, "structure": {"cell": {"a": 4.364, "b": 16.744, "c": 11.568}, "sites": [["Cs", "4c", 0, 0.2554, 0.25], ["Ho", "4a", 0, 0, 0], ["Zn", "4c", 0, 0.5402, 0.25], ["Te", "4c", 0, 0.9419, 0.25], ["Te", "8f", 0, 0.3775, 0.5562]], "relaxed_in": "r²SCAN+rVV10", "starting_structure": "a measured one from the Crystallography Open Database"}, "notes_on_the_results": {"notes": ["Hubbard U: Zn 3d 18.39, Te1 5p 3.55 and Te2 5p 3.37 eV. No other shell gets one. A state counts towards a U by its share on that shell, so the U is smaller, often by half, where the shell's band mixes with another.", "Band gap: those U's give 1.98 eV (Quantum ESPRESSO, which checks it, gives 2.00 eV). It is direct. In plain PBEsol, on the same structure, the gap is 1.28 eV."]}, "run_times": {"this_calculation": ["Octopus, PBEsol ACBN0 self-consistent DFT+U ground state with a second run without U (12 atoms, 16 k-points, 26×52×68 real-space grid): 31 min on 16 vCPUs (Intel Xeon)."]}}